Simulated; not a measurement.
{"material": "YScO₃/BiGa₀.₅In₀.₅O₃ on KTaO₃(001)", "family": "junctions of perovskite oxides", "design": {"substrate": "KTaO3", "face": "001", "first": "YScO3", "second": "BiGa0.5In0.5O3"}, "junction": "YScO₃/BiGa₀.₅In₀.₅O₃ on KTaO₃(001)", "structure": "perovskite", "substrate": "KTaO₃", "face": "(001)", "method": {"program": "dft", "version": "0.2.0 for most permittivities and relaxations of superlattices", "settings": "PAW at 520 eV. Each layer is relaxed in r²SCAN as a strained bulk crystal. Its band edges are those of a dielectric-dependent hybrid, which is PBE0 with its share of exact exchange set once to the inverse of the layer's electronic permittivity in r²SCAN. r²SCAN adds the shifts from a finer k-mesh and from spin–orbit coupling. The potentials at the atoms of an r²SCAN superlattice line up the two layers, whose middles are held while the interfaces relax, and the barriers are the mean of its two interfaces'."}, "check_against_measurements": {"summary": "The barrier for holes was compared with five measured junctions (Schafranek et al., 2011; Treske et al., 2015; Baniecki et al., 2017; Kim et al., 2019; Hoffmann et al., 2026), which are too few for a verdict. Two of the five are photoemission values that their authors think 0.3 and 0.4 eV too small, and two more junctions were left out since laboratories disagree. Its mean error was 0.58 eV in a value, more than the measured values' mean size of 0.34 eV, and 0.43 eV in a change between two junctions, which beats predicting no change (0.73 eV) only through one of the five. Two barriers calculated as 1.1 eV were measured as 0.16 and 0.30 eV, and one calculated as −0.54 eV as 0.15 eV. HSE06, which hadn't been chosen beforehand, did better on the same five, with 0.37 eV in a value and 0.16 eV in a change. The barrier for electrons did worse than predicting no change, with a mean error of 1.2 eV on six junctions, whose values were derived from valence offsets and gaps, or from tunnelling fits that their authors call underestimates (Kim et al., 2017 and 2019; Cho et al., 2021). Alloys and the gaps are unchecked.", "properties": {"barrier for holes": {"bar": "missed, with too few cases, an error in a change of 0.43 eV, against a bar of 0.35 and 0.73 for predicting no change, and an error in a value of 0.58 eV, against a bar of 0.17", "least_change_taken_as_resolved": "0.75 eV"}}, "failed": {"barrier for electrons": "an error in a change of 0.83 eV, against a bar of 0.13 and 0.27 for predicting no change"}}, "warnings": "An alloy is one small ordered cell, the interfaces are undoped, and the atoms don't vibrate. Whether a layer could be grown, or would relax its strain, separate or take another structure, is untested. Each bulk layer keeps a centre of inversion, so a ferroelectric is calculated unpolarised. The superlattice's free planes can polarise. In five junctions with a titanate, barring their moves in the plane changed the r²SCAN line-up by up to 0.05 eV. Relaxed in the DFT code's r²SCAN, eleven alloys' lattice constants lay from 0.1% below to 0.8% above the interpolated ones, so an alloy's strains can be out by that much. Two B cations in equal amounts are in rock-salt order, whose gap may be far from a random alloy's. The layers share an AO plane at one interface and a BO₂ plane at the other, and the barriers are the mean of the two. Those planes leave no charge even where the cations' valences differ, so any electron gas is left out.", "definitions": "The barrier for electrons is the second layer's conduction edge less the first's, and that for holes is the first's valence edge less the second's. Of the four methods, the last is the result, and the only one that the check against measurements speaks of. The substrate only sets the lattice in the plane. Strain is positive under tension, against a lattice that in an alloy is interpolated linearly between calculated ones.", "barriers_from_the_first_layer_into_the_second_eV": {"r²SCAN": {"electrons": -1.364, "holes": -0.243}, "HSE06": {"electrons": -1.774, "holes": -0.382}, "dielectric-dependent hybrid": {"electrons": -1.877, "holes": -0.603}, "that hybrid with spin–orbit coupling": {"electrons": -2.253, "holes": -0.557}}, "calculated_alignment": "straddling (type I)", "layers": [{"material": "YScO₃", "is_an_ordered_model_of_an_alloy": false, "strains_along_the_cell_vectors_in_the_plane_percent": [1.24, 1.24], "principal_strains_in_the_plane_percent": [1.24, 1.24], "strain_along_the_growth_percent": -0.86, "mean_bonds_A": {"Sc–O": 2.11}, "mean_B_O_B_angles_degrees": {"in the plane": 141.9, "across the plane": 135.8}, "electronic_permittivity_r2scan": 4.36, "share_of_exact_exchange": 0.229, "orbitals_of_the_edges_r2scan": {"valence": {"O 2p": 0.988, "Y 4d": 0.007}, "conduction": {"O 2p": 0.058, "Sc 3d": 0.815, "Y 4d": 0.127}}, "gap_eV": {"r²SCAN": 4.75, "HSE06": 5.99, "dielectric-dependent hybrid": 6.531, "that hybrid with spin–orbit coupling": 6.529}, "structure_before_relaxing_A": {"symbols": ["O", "O", "O", "O", "O", "O", "O", "O", "O", "O", "O", "O", "Sc", "Sc", "Sc", "Sc", "Y", "Y", "Y", "Y"], "cell": [[5.643, 0.0, 0.0], [0.0, 5.643, 0.0], [0.0, 0.0, 7.825024]], "positions": [[1.269675, 1.551825, -0.195621], [4.091175, 1.269675, 0.195621], [1.551825, 4.373325, -0.195621], [4.373325, 4.091175, 0.195621], [0.282156, 0.0, 1.956256], [2.539344, 2.8215, 1.956256], [1.269675, 1.551825, 4.108133], [4.091175, 1.269675, 3.716891], [1.551825, 4.373325, 4.108133], [4.373325, 4.091175, 3.716891], [-0.282156, 0.0, 5.868768], [3.103656, 2.8215, 5.868768], [0.0, 0.0, 0.0], [2.8215, 2.8215, 0.0], [0.0, 0.0, 3.912512], [2.8215, 2.8215, 3.912512], [2.8215, 0.0, 1.956256], [0.0, 2.8215, 1.956256], [2.8215, 0.0, 5.868768], [0.0, 2.8215, 5.868768]]}, "structure_after_relaxing_A": {"symbols": ["O", "O", "O", "O", "O", "O", "O", "O", "O", "O", "O", "O", "Sc", "Sc", "Sc", "Sc", "Y", "Y", "Y", "Y"], "cell": [[5.643, 0.0, 0.0], [0.0, 5.643, 0.0], [0.0, 0.0, 7.814921]], "positions": [[1.086012, 1.742272, 7.306112], [3.907512, 1.079228, 0.508809], [1.735488, 4.563772, 7.306112], [4.556988, 3.900728, 0.508809], [0.724541, 0.324503, 1.95373], [2.096959, 3.146003, 1.95373], [1.086012, 1.742272, 4.41627], [3.907512, 1.079228, 3.398651], [1.735488, 4.563772, 4.41627], [4.556988, 3.900728, 3.398651], [4.918459, -0.324503, 5.861191], [3.546041, 2.496997, 5.861191], [-0.0, 0.0, -0.0], [2.8215, 2.8215, -0.0], [0.0, 0.0, 3.907461], [2.8215, 2.8215, 3.907461], [2.890816, -0.313159, 1.95373], [-0.069316, 2.508341, 1.95373], [2.752184, 0.313159, 5.861191], [0.069316, 3.134659, 5.861191]]}}, {"material": "BiGa₀.₅In₀.₅O₃", "is_an_ordered_model_of_an_alloy": true, "strains_along_the_cell_vectors_in_the_plane_percent": [0.09, 0.09], "principal_strains_in_the_plane_percent": [0.09, 0.09], "strain_along_the_growth_percent": 2.76, "mean_bonds_A": {"In–O": 2.173, "Ga–O": 1.991}, "mean_B_O_B_angles_degrees": {"in the plane": 150.0, "across the plane": 151.7}, "electronic_permittivity_r2scan": 5.41, "share_of_exact_exchange": 0.185, "orbitals_of_the_edges_r2scan": {"valence": {"O 2p": 0.83, "Bi 6s": 0.126, "Bi 6p": 0.033}, "conduction": {"O 2s": 0.095, "O 2p": 0.116, "In 5p": 0.122, "Ga 4s": 0.013, "Bi 6s": 0.114, "Bi 6p": 0.541}}, "gap_eV": {"r²SCAN": 3.144, "HSE06": 3.834, "dielectric-dependent hybrid": 4.05, "that hybrid with spin–orbit coupling": 3.719}, "structure_before_relaxing_A": {"symbols": ["O", "O", "O", "O", "O", "O", "O", "O", "O", "O", "O", "O", "In", "Ga", "Ga", "In", "Bi", "Bi", "Bi", "Bi"], "cell": [[5.643, 0.0, 0.0], [0.0, 5.643, 0.0], [0.0, 0.0, 7.96976]], "positions": [[1.269675, 1.551825, -0.199227], [4.091175, 1.269675, 0.199227], [1.551825, 4.373325, -0.199227], [4.373325, 4.091175, 0.199227], [0.282173, 0.0, 1.99244], [2.539327, 2.8215, 1.99244], [1.551825, 1.269675, 4.184107], [4.373325, 1.551825, 3.785653], [1.269675, 4.091175, 4.184107], [4.091175, 4.373325, 3.785653], [-0.282173, 0.0, 5.97732], [3.103673, 2.8215, 5.97732], [0.0, 0.0, 0.0], [2.8215, 2.8215, 0.0], [0.0, 0.0, 3.98488], [2.8215, 2.8215, 3.98488], [2.8215, 0.0, 1.99244], [0.0, 2.8215, 1.99244], [2.8215, 0.0, 5.97732], [0.0, 2.8215, 5.97732]]}, "structure_after_relaxing_A": {"symbols": ["O", "O", "O", "O", "O", "O", "O", "O", "O", "O", "O", "O", "In", "Ga", "Ga", "In", "Bi", "Bi", "Bi", "Bi"], "cell": [[5.643, 0.0, 0.0], [0.0, 5.643, 0.0], [0.002997, -0.38747, 8.194364]], "positions": [[1.320912, 1.249245, 7.697806], [3.823182, 1.119007, 0.16237], [1.822815, 4.136523, 8.031994], [4.325085, 4.006285, 0.496558], [0.466556, -0.324994, 2.143785], [2.356443, 2.95276, 1.953397], [1.505083, 0.99105, 4.59374], [4.642816, 1.508758, 3.934812], [1.003181, 3.746772, 4.259552], [4.140914, 4.26448, 3.600624], [5.179441, -0.062475, 6.050579], [3.289554, 2.302771, 6.240967], [-0.0, 0.0, 0.0], [2.8215, 2.8215, 0.0], [0.001498, -0.193735, 4.097182], [2.822998, 2.627765, 4.097182], [2.823468, -0.412831, 1.814125], [-0.00047, 3.040597, 2.283057], [2.822529, 0.025362, 6.380239], [0.003467, 2.214934, 5.911307]]}}], "superlattice": {"thicknesses_A": {"BiGa₀.₅In₀.₅O₃": 22.5, "YScO₃": 25.4}, "atoms_held": [1, 3, 6, 8, 11, 14, 17, 20, 23, 26, 29, 31, 34, 36, 39, 42, 45, 48, 51, 53, 56, 59, 63, 66, 70, 73, 76, 79, 82, 85, 89, 92, 95, 98, 102, 105, 108, 111, 115, 118], "structure_before_relaxing_A": {"symbols": ["O", "O", "O", "O", "O", "O", "O", "O", "O", "O", "O", "O", "O", "O", "O", "O", "O", "O", "O", "O", "O", "O", "O", "O", "O", "O", "O", "O", "O", "O", "O", "O", "O", "In", "In", "In", "Ga", "Ga", "Ga", "Ga", "Ga", "In", "In", "In", "Bi", "Bi", "Bi", "Bi", "Bi", "Bi", "Bi", "Bi", "Bi", "Bi", "Bi", "O", "O", "O", "O", "O", "O", "O", "O", "O", "O", "O", "O", "O", "O", "O", "O", "O", "O", "O", "O", "O", "O", "O", "O", "O", "O", "O", "O", "O", "O", "O", "O", "O", "O", "O", "O", "O", "O", "O", "Sc", "Sc", "Sc", "Sc", "Sc", "Sc", "Sc", "Sc", "Sc", "Sc", "Sc", "Sc", "Sc", "Y", "Y", "Y", "Y", "Y", "Y", "Y", "Y", "Y", "Y", "Y", "Y", "Y"], "cell": [[5.643, 0.0, 0.0], [0.0, 5.643, 0.0], [0.008242, -1.065542, 47.932994]], "positions": [[1.326157, 0.571172, 47.436436], [1.320912, 1.249245, 7.697806], [1.323909, 0.861775, 15.89217], [3.826179, 0.731537, 8.356734], [3.829176, 0.344067, 16.551098], [1.82806, 3.45845, 47.770624], [1.822815, 4.136523, 8.031994], [1.825812, 3.749053, 16.226358], [4.328082, 3.618815, 8.690922], [4.331079, 3.231345, 16.885286], [0.466556, 5.318006, 2.143785], [0.469553, 4.930536, 10.338149], [0.47255, 4.543066, 18.532513], [2.356443, 2.95276, 1.953397], [2.35944, 2.56529, 10.147761], [2.362437, 2.17782, 18.342125], [1.505083, 0.99105, 4.59374], [1.50808, 0.60358, 12.788104], [1.511077, 0.21611, 20.982468], [4.642816, 1.508758, 3.934812], [4.645813, 1.121288, 12.129176], [4.64881, 0.733818, 20.32354], [1.003181, 3.746772, 4.259552], [1.006178, 3.359302, 12.453916], [1.009175, 2.971832, 20.64828], [4.140914, 4.26448, 3.600624], [4.143911, 3.87701, 11.794988], [4.146908, 3.48954, 19.989352], [5.179441, -0.062475, 6.050579], [5.182438, 5.193055, 14.244943], [3.289554, 2.302771, 6.240967], [3.292551, 1.915301, 14.435331], [3.295548, 1.527831, 22.629695], [0.0, -0.0, 0.0], [0.002997, 5.25553, 8.194364], [0.005994, 4.86806, 16.388728], [2.824497, 2.43403, 8.194364], [2.827494, 2.04656, 16.388728], [0.001498, 5.449265, 4.097182], [0.004495, 5.061795, 12.291546], [0.007492, 4.674325, 20.48591], [2.822998, 2.627765, 4.097182], [2.825995, 2.240295, 12.291546], [2.828992, 1.852825, 20.48591], [2.823468, 5.230169, 1.814125], [2.826465, 4.842699, 10.008489], [2.829462, 4.455229, 18.202853], [5.64253, 3.040597, 2.283057], [0.002527, 2.653127, 10.477421], [0.005524, 2.265657, 18.671785], [2.822529, 0.025362, 6.380239], [2.825526, 5.280892, 14.574603], [0.003467, 2.214934, 5.911307], [0.006464, 1.827464, 14.105671], [0.009461, 1.439994, 22.300035], [1.094254, 0.67673, 23.979422], [1.094254, 0.67673, 31.794343], [1.094254, 0.67673, 39.609264], [3.915754, 0.013685, 24.99704], [3.915754, 0.013686, 32.811961], [3.915754, 0.013686, 40.626882], [3.907512, 1.079228, 0.508809], [1.74373, 3.49823, 23.979422], [1.74373, 3.49823, 31.794343], [1.74373, 3.49823, 39.609264], [4.56523, 2.835186, 24.99704], [4.56523, 2.835186, 32.811961], [4.56523, 2.835186, 40.626882], [4.556988, 3.900728, 0.508809], [0.732783, 4.90196, 26.441961], [0.732783, -0.74104, 34.256882], [0.732783, -0.74104, 42.071803], [2.105201, 2.080461, 26.441961], [2.105201, 2.080461, 34.256882], [2.105201, 2.080461, 42.071803], [1.094254, 0.67673, 28.904501], [1.094254, 0.67673, 36.719422], [1.094254, 0.67673, 44.534343], [3.915754, 0.013685, 27.886882], [3.915754, 0.013686, 35.701803], [3.915754, 0.013686, 43.516724], [1.74373, 3.49823, 28.904501], [1.74373, 3.49823, 36.719422], [1.74373, 3.49823, 44.534343], [4.56523, 2.835186, 27.886882], [4.56523, 2.835186, 35.701803], [4.56523, 2.835186, 43.516724], [4.926701, 4.252954, 22.534501], [4.926701, 4.252954, 30.349422], [4.926701, 4.252954, 38.164343], [4.926701, 4.252954, 45.979264], [3.554283, 1.431454, 30.349422], [3.554283, 1.431454, 38.164343], [3.554283, 1.431454, 45.979264], [0.008242, 4.577458, 24.488231], [0.008242, 4.577458, 32.303152], [0.008242, 4.577458, 40.118073], [2.829742, 1.755958, 24.488231], [2.829742, 1.755958, 32.303152], [2.829742, 1.755958, 40.118073], [2.8215, 2.8215, -0.0], [0.008242, 4.577458, 28.395692], [0.008242, 4.577458, 36.210613], [0.008242, 4.577458, 44.025534], [2.829742, 1.755957, 28.395692], [2.829742, 1.755958, 36.210613], [2.829742, 1.755958, 44.025534], [2.899058, 4.264299, 26.441961], [2.899058, 4.264298, 34.256882], [2.899058, 4.264298, 42.071803], [5.581926, 1.442798, 26.441961], [5.581926, 1.442799, 34.256882], [5.581926, 1.442799, 42.071803], [2.760426, 4.890616, 22.534501], [2.760426, 4.890616, 30.349422], [2.760426, -0.752383, 38.164343], [2.760426, -0.752383, 45.979264], [0.077558, 2.069117, 30.349422], [0.077558, 2.069117, 38.164343], [0.077558, 2.069117, 45.979264]]}, "structure_after_relaxing_A": {"symbols": ["O", "O", "O", "O", "O", "O", "O", "O", "O", "O", "O", "O", "O", "O", "O", "O", "O", "O", "O", "O", "O", "O", "O", "O", "O", "O", "O", "O", "O", "O", "O", "O", "O", "In", "In", "In", "Ga", "Ga", "Ga", "Ga", "Ga", "In", "In", "In", "Bi", "Bi", "Bi", "Bi", "Bi", "Bi", "Bi", "Bi", "Bi", "Bi", "Bi", "O", "O", "O", "O", "O", "O", "O", "O", "O", "O", "O", "O", "O", "O", "O", "O", "O", "O", "O", "O", "O", "O", "O", "O", "O", "O", "O", "O", "O", "O", "O", "O", "O", "O", "O", "O", "O", "O", "O", "Sc", "Sc", "Sc", "Sc", "Sc", "Sc", "Sc", "Sc", "Sc", "Sc", "Sc", "Sc", "Sc", "Y", "Y", "Y", "Y", "Y", "Y", "Y", "Y", "Y", "Y", "Y", "Y", "Y"], "cell": [[5.643, 0.0, 0.0], [0.0, 5.643, 0.0], [0.008242, -1.065542, 47.932994]], "positions": [[1.099999, 0.645235, 47.338642], [1.320912, 1.249245, 7.697806], [1.325011, 0.860804, 15.889396], [3.826179, 0.731537, 8.356734], [3.832272, 0.341901, 16.548893], [1.676553, 3.423377, 47.466742], [1.822815, 4.136523, 8.031994], [1.830064, 3.745806, 16.223777], [4.328082, 3.618815, 8.690922], [4.335723, 3.229422, 16.875483], [0.480723, 5.317584, 2.151016], [0.469553, 4.930536, 10.338149], [0.491061, 4.531296, 18.529305], [2.315655, 2.956746, 2.016551], [2.35944, 2.56529, 10.147761], [2.371591, 2.159156, 18.327999], [1.49936, 1.001594, 4.605628], [1.50808, 0.60358, 12.788104], [1.573616, 0.106427, 21.034241], [4.620584, 1.502773, 3.954806], [4.645813, 1.121288, 12.129176], [4.679842, 0.700851, 20.256574], [0.995172, 3.765471, 4.316533], [1.006178, 3.359302, 12.453916], [1.036021, 2.952043, 20.640232], [4.137077, 4.283849, 3.632844], [4.143911, 3.87701, 11.794988], [4.152001, 3.472833, 19.982336], [5.174275, -0.059404, 6.065456], [5.182438, 5.193055, 14.244943], [3.284897, 2.312366, 6.253577], [3.292551, 1.915301, 14.435331], [3.338016, 1.62651, 22.524005], [-0.05947, 0.064798, 0.019089], [0.002997, 5.25553, 8.194364], [0.010824, 4.867805, 16.38885], [2.824497, 2.43403, 8.194364], [2.831449, 2.045177, 16.380425], [0.011617, 5.458377, 4.116612], [0.004495, 5.061795, 12.291546], [0.012247, 4.657932, 20.500095], [2.811575, 2.641831, 4.132042], [2.825995, 2.240295, 12.291546], [2.837758, 1.798807, 20.433824], [2.864566, 5.230069, 1.907917], [2.826465, 4.842699, 10.008489], [2.835121, 4.45147, 18.204521], [5.650879, 3.037997, 2.301519], [0.002527, 2.653127, 10.477421], [0.00594, 2.264743, 18.647067], [2.822228, 0.02156, 6.385743], [2.825526, 5.280892, 14.574603], [-0.004931, 2.223077, 5.932447], [0.006464, 1.827464, 14.105671], [-0.001974, 1.483671, 22.277293], [1.204257, 0.620298, 24.058011], [1.094254, 0.67673, 31.794343], [1.093133, 0.675183, 39.60767], [3.959791, 0.060489, 24.892641], [3.915754, 0.013686, 32.811961], [3.913565, 0.003936, 40.605031], [3.691831, 0.954364, 0.279696], [1.891087, 3.624913, 24.126221], [1.74373, 3.49823, 31.794343], [1.747688, 3.495564, 39.604216], [4.539565, 2.912732, 25.076827], [4.56523, 2.835186, 32.811961], [4.569815, 2.826524, 40.610963], [4.368726, 3.966098, 0.56589], [0.729266, 4.907018, 26.444023], [0.732783, -0.74104, 34.256882], [0.738105, -0.755754, 42.054301], [2.094233, 2.10551, 26.468546], [2.105201, 2.080461, 34.256882], [2.106652, 2.079688, 42.058294], [1.113771, 0.675426, 28.910499], [1.094254, 0.67673, 36.719422], [1.088256, 0.665054, 44.485107], [3.951713, 0.051977, 27.827763], [3.915754, 0.013686, 35.701803], [3.917843, 0.007098, 43.482125], [1.749829, 3.506743, 28.92125], [1.74373, 3.49823, 36.719422], [1.715238, 3.460807, 44.558102], [4.590843, 2.83253, 27.922574], [4.56523, 2.835186, 35.701803], [4.563152, 2.822812, 43.489421], [5.076473, 4.76961, 22.435315], [4.923903, 4.264715, 30.349697], [4.926701, 4.252954, 38.164343], [4.896066, 4.212506, 45.924283], [3.559942, 1.429098, 30.351099], [3.554283, 1.431454, 38.164343], [3.561008, 1.429418, 45.95236], [0.073951, 4.504453, 24.495549], [0.008242, 4.577458, 32.303152], [0.010192, 4.571465, 40.108226], [2.819503, 1.833076, 24.535054], [2.829742, 1.755958, 32.303152], [2.832386, 1.751393, 40.109169], [2.796127, 2.760367, -0.040542], [0.017092, 4.58089, 28.398345], [0.008242, 4.577458, 36.210613], [0.00057, 4.569157, 44.000487], [2.83902, 1.777467, 28.403759], [2.829742, 1.755958, 36.210613], [2.834585, 1.739443, 44.004695], [2.912091, 4.303499, 26.402435], [2.899058, 4.264298, 34.256882], [2.90349, 4.256285, 42.044388], [5.574512, 1.435276, 26.452492], [5.581926, 1.442799, 34.256882], [5.5907, 1.432014, 42.054697], [2.859231, 4.976572, 22.730545], [2.752374, 4.897374, 30.364785], [2.760426, -0.752383, 38.164343], [2.745931, -0.775392, 46.000553], [0.07852, 2.074615, 30.340744], [0.077558, 2.069117, 38.164343], [0.093264, 2.074278, 45.909975]]}}, "run_times": ["r²SCAN relaxation of a strained layer in the DFT code, 4 runs (20 atoms): 54 to 103 s each on 16 vCPUs (Intel Xeon).", "r²SCAN bands and permittivity of a strained layer in the DFT code, 2 runs (20 atoms): 93 to 228 s each on 16 vCPUs (Intel Xeon).", "r²SCAN, HSE06, dielectric-dependent hybrid and spin–orbit levels of a strained layer in the DFT code, 2 runs (20 atoms): 105 to 141 s each on 16 vCPUs (AMD EPYC).", "r²SCAN relaxation of the superlattice (120 atoms): 191 s on 16 vCPUs (AMD EPYC)."]}